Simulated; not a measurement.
{"formula": "TlMnF3", "space_group": "Pm-3m", "property": "lattice thermal conductivity", "of": {"temperature_K": 600}, "method": {"name": "the phonons' Boltzmann equation with three-phonon, four-phonon and isotope scattering but none by spins, and wave-like tunnelling between branches, on forces from r²SCAN+U", "program": "The DFT code, phono3py 4.13 and FourPhonon 1.3, with our own scripts for the force constants", "known_error": "In our tests near 300 K, some in PBEsol, crystals that were too anharmonic for this method or had imaginary modes came out at 0.3 to 4 times the measured value."}, "notes": ["The crystal is taken as perfectly ordered, and any mixing of its elements on one kind of site, as in a solid solution, would usually lower the conductivity, and greatly if their masses differ widely.", "The forces are those of the antiferromagnetic state that was calculated, at 0 K. Heat that the spins carry is left out, and so is their scattering of phonons. That scattering would lower the lattice's part, above all where the spins are disordered. In our test at 300 K, MnF₂, MnO and MnTe, and NiO and Fe₂O₃ with a U, came out at 0.7 to 1.4 times their measured conductivities, but Cr₂O₃ at 3.4 times.", "Wavevectors q are in the reciprocal axes of the conventional cell.", "The vibrations are calculated without spin–orbit coupling, which can shift them with such heavy atoms.", "The remaining notes are on the crystal's structure and ground state.", "In our tests on five chlorides and bromides, the gap in r²SCAN with a U was up to 1.5 eV too narrow. We have tested no fluoride, whose gap may be several eV too narrow.", "With spin–orbit coupling a gap in r²SCAN+U is usually too narrow, so it needn't be nearer the real one than the gap without.", "r²SCAN+U can choose the wrong magnetic order, or give one to a crystal that really has none."], "caution": "Some of these results are doubtful; see the notes after them.", "structure": {"cell": {"a": 4.242}, "sites": [["Tl", "1a", 0, 0, 0], ["Mn", "1b", 0.5, 0.5, 0.5], ["F", "3c", 0, 0.5, 0.5]], "relaxed_in": "r²SCAN+U (U = 1.7 eV on Mn)", "starting_structure": "a calculated one from the Materials Project"}, "values": {"conductivity_W_per_m_K": null}, "ground_state": {"method": "r²SCAN+U", "program": "dft", "energy_above_hull_meV_per_atom": 0, "magnetic_order": "antiferromagnetic"}, "notes_on_the_results": {"notes": ["The conductivity isn't settled, since in displacements as large as thermal motion's at 600 K the cubic forces are 33.1% of the harmonic ones, and we trust force constants of the lattice at rest only up to 30%. The fitted force constants give no imaginary phonon.", "Its phonons' widths are on average 39.2% of their frequencies, counting none as over 100%, where we trust this perturbation theory only up to 8%. Without four-phonon scattering, whose calculated rates are unsure once they are so high, the mean width would be 12.8%. The solution itself came to 0.76 W/(m K), as a mean over directions. That and the figures below may be far off, and count as no values. In our tests, crystals that were too anharmonic mostly came out at 0.4 to 0.9 times their measured conductivities, but CuI at 4 times. The force constants were fitted to the forces in 46 randomly displaced supercells, with Born charges found by perturbation theory with PBEsol+U, on the crystal as relaxed in that, with a U of 3.9 eV on Mn.", "The heat capacity is 2.66 MJ/(m³ K). In displacements as large as classical thermal motion's, the cubic forces are 33% of the harmonic ones. The strongest bonds set that figure, which says little of a loosely held atom. Over all the modes, most of which carry little heat, the phonons' widths are on average 39.2% of their frequencies, and would be 12.8% without four-phonon scattering. Four-phonon collisions make 51% of the scattering of those that carry the heat.", "Half of the heat is carried by phonons below 175 cm⁻¹, and nine tenths below 309, in a spectrum that reaches 475. Half is carried by free paths of over 0.46 nm, in modes that hold 7.6% of the heat capacity. Half is carried by phonons that are faster than 2.3 km/s, and half by those that live longer than 0.20 ps. These medians follow whichever modes still carry the heat, so more scattering can raise them.", "By frequency, in steps of 50 cm⁻¹ from zero, the shares of the heat are 22, 9, 9, 26, 17, 7, 4 and 3%, with 3% above 400. By branch, counted from the lowest at each wavevector, the first 6 carry 7, 5, 12, 3, 4 and 3%, and the other 9 together 66%.", "These are the 8 modes with the largest shares of the heat on this mesh of 2,197 wavevectors, each with its number of equivalent wavevectors, its frequency, speed and lifetime, and their joint share: branch 3 at q = (1/13, 0, 0), ×6, 24 cm⁻¹, 3.5 km/s, 4.7 ps, 4.4%; branch 3 at q = (1/13, 1/13, 0), ×12, 32 cm⁻¹, 3.1 km/s, 2.2 ps, 2.8%; branch 1 at q = (1/13, 0, 0), ×6, 11 cm⁻¹, 1.7 km/s, 9.9 ps, 2.3%; branch 2 at q = (1/13, 0, 0), ×6, 11 cm⁻¹, 1.7 km/s, 9.9 ps, 2.3%; branch 1 at q = (1/13, 1/13, 0), ×12, 15 cm⁻¹, 1.6 km/s, 5.6 ps, 1.9%; branch 10 at q = (6/13, 5/13, 4/13), ×48, 201 cm⁻¹, 4.0 km/s, 0.27 ps, 1.6%; branch 9 at q = (6/13, 5/13, 3/13), ×48, 175 cm⁻¹, 4.2 km/s, 0.23 ps, 1.4%; branch 9 at q = (6/13, 4/13, 3/13), ×48, 177 cm⁻¹, 3.8 km/s, 0.23 ps, 1.1%. The modes nearest Γ also stand for the longer waves that the mesh misses, so their shares, and those of the lowest frequencies, depend on the mesh. The four-phonon rates are sampled at random, so the lifetime and share of a mode that is scattered mostly that way can be far off.", "It would be 63% higher without four-phonon scattering, the same with one isotope of each element, and 1% higher by relaxation times. Tunnelling between modes gives 53% of it, or 0.40 W/(m K), which is left out of the shares of the heat above. Our own correction for the longest sound waves, which phono3py's mesh samples poorly, gives 3% of the conductivity. In grains of 100 nm, whose walls scatter every phonon, it is 0.75 W/(m K), or 99% as much. That includes 0.40 W/(m K) of tunnelling, which was calculated again with the walls' scattering added to the modes' widths. Of the heat in those grains, tunnelling aside, half is carried below 177 cm⁻¹ and nine tenths below 313, and the lowest three branches carry 22%. Tunnelling isn't calculated again for the mean values without four-phonon scattering and with one isotope of each element, but is held at 0.40 W/(m K).", "By the fitted force constants, the lowest optical mode at Γ is 54 cm⁻¹, with 49% of its kinetic energy on F, 34% on Tl and 17% on Mn; and the lowest mode of the waves that double the cell, at M, is 34 cm⁻¹, with 100% of its kinetic energy on Tl. Under 40 cm⁻¹ the fit can be off by tens of cm⁻¹, and can hide a weak instability. A mode can be low because its atoms are heavy, so these shares needn't show which atom is held most loosely.", "At 600 K its phonons are strongly damped. Heat then also shifts their frequencies, which is left out, and can change the value by a third or more.", "A separate calculation of its harmonic spectrum, by frozen waves, found no imaginary mode at its own wavevectors."]}, "run_times": {"this_property": ["Drawing of randomly displaced supercells: 1 s on 4 vCPUs (AMD EPYC).", "r²SCAN+U single point, 34 runs (spin-polarised): from 6 s (50 atoms, 4 k-points) to 52 s (50 atoms, 2×2×2 k-mesh) on 16 vCPUs, summing to 6.3 min.", "r²SCAN+U single point, 16 runs (spin-polarised): from 28 s to 49 s (both of those: 30 atoms, 2×2×2 k-mesh) on 4 vCPUs (Intel Xeon), summing to 9.8 min.", "PBEsol+U single point (10 atoms, 4×4×4 k-mesh, spin-polarised): 9 s on 4 vCPUs (Intel Xeon).", "PBEsol+U relaxation, 2 runs (10 atoms, spin-polarised): 11 s (4×4×4 k-mesh, 4 steps) and 13 s (7×7×7 k-mesh, 2 steps) on 4 vCPUs (Intel Xeon).", "PBEsol+U single point with band energies, 3 runs (10 atoms, 7×7×7 k-mesh, spin-polarised): from 14 s (bands at 21 k-points) to 22 s (bands at 34 k-points) on 4 vCPUs (Intel Xeon), summing to 52 s.", "PBEsol+U DFPT permittivity and Born charges with their ground state (10 atoms, 4×4×4 k-mesh, further k-points of its own for the field's response, spin-polarised): 34 s on 4 vCPUs (Intel Xeon).", "phono3py and FourPhonon, phonon Boltzmann transport with three-phonon scattering and randomly sampled four-phonon processes, after a fit of force constants to given forces (5 atoms, 2,197 three-phonon q-points): 89 s on 16 vCPUs (AMD EPYC).", "Together these used 2.9 vCPU-hours."]}}